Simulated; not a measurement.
{"formula": "C26H31NO4", "space_group": "P1", "property": "refractive index and optical absorption", "method": {"name": "r²SCAN+rVV10 by independent particles, moved to HSE06's gap, without excitons, local fields, phonons or spin–orbit coupling", "program": "dft", "known_error": "In our tests on three crystals of molecules or rare-gas atoms the refractive index was 6 to 9% too high, partly because their relaxed cells are denser than the measured ones."}, "notes": ["Local fields, which are strong in a molecule or a molecular ion, would lower the index most along its bonds, and can halve the birefringence, though they hardly changed a carbonate's.", "The onsets rest on HSE06's gap, which is too narrow in such crystals, and leave out excitons, which lower a real edge and so take back much of that error, or reverse it. In our two tests, that gap lay 0.3 and 0.4 eV above the measured edge of absorption.", "Coordinates of k are in the reciprocal axes of the conventional cell.", "The remaining notes are on the crystal's structure and ground state.", "In a crystal of molecules, the gap in r²SCAN+rVV10 was typically 35 to 45% narrower than by G₀W₀ in our tests."], "values": {"refractive_index_at_long_wavelengths": 1.71, "electronic_permittivity": 2.93, "refractive_index_at_589_nm": 1.75, "refractive_index_at_589_nm_by_polarisation": {"at 13° from a": 1.66, "at 39° from c": 1.76, "at 51° from b": 1.81}, "birefringence_at_long_wavelengths": 0.139, "birefringence_at_589_nm": 0.157, "abbe_number": 30, "onset_of_direct_absorption_at_1_per_μm_eV": 4.54, "onset_above_band_gap_eV": 0.02, "onset_of_direct_absorption_at_10_per_μm_eV": 5.04, "direct_absorption_at_589_nm_per_μm": 0, "efficiency_of_an_ideal_solar_cell_0.5_μm_thick_by_direct_absorption_percent": 0.0}, "structure": {"cell": {"a": 7.494, "b": 8.34, "c": 9.855, "alpha": 80.06, "beta": 67.92, "gamma": 65.34}, "sites": [["C", "1a", 0, 0, 0], ["C", "1a", 0.0083, 0.1731, 0.1854], ["C", "1a", 0.0093, 0.0131, 0.8398], ["C", "1a", 0.1167, 0.7803, 0.5399], ["C", "1a", 0.1459, 0.6219, 0.6182], ["C", "1a", 0.1847, 0.8286, 0.0082], ["C", "1a", 0.2189, -0.0036, 0.7302], ["C", "1a", 0.2234, 0.9571, 0.3127], ["C", "1a", 0.2428, 0.7852, 0.3942], ["C", "1a", 0.3012, 0.4658, 0.5512], ["C", "1a", 0.3948, 0.9108, 0.7613], ["C", "1a", 0.395, 0.6278, 0.3271], ["C", "1a", 0.3985, 0.8262, 0.9076], ["C", "1a", 0.4248, 0.4683, 0.4053], ["C", "1a", 0.4577, 0.3243, 0.8877], ["C", "1a", 0.6108, 0.9451, 0.5206], ["C", "1a", 0.6085, 0.1487, 0.066], ["C", "1a", 0.7875, 0.9877, 0.0936], ["C", "1a", 0.836, 0.1806, 0.8152], ["C", "1a", 0.8803, 0.337, 0.8342], ["C", "1a", 0.8971, 0.4839, 0.026], ["C", "1a", 0.8921, 0.4941, 0.4457], ["C", "1a", 0.9211, 0.488, 0.158], ["C", "1a", 0.9277, 0.3278, 0.9717], ["C", "1a", 0.9697, 0.3335, 0.2411], ["C", "1a", 0.9929, 0.1676, 0.0487], ["H", "1a", 0.0487, 0.6197, 0.7317], ["H", "1a", 0.1609, 0.7231, 0.9735], ["H", "1a", 0.1873, 0.7951, 0.1193], ["H", "1a", 0.2134, 0.0541, 0.3799], ["H", "1a", 0.2233, 0.0496, 0.6209], ["H", "1a", 0.3246, 0.3425, 0.6133], ["H", "1a", 0.3563, 0.9369, 0.2115], ["H", "1a", 0.3169, 0.2955, 0.9355], ["H", "1a", 0.428, 0.4442, 0.9393], ["H", "1a", 0.4933, 0.6309, 0.2139], ["H", "1a", 0.4865, 0.3517, 0.7707], ["H", "1a", 0.4603, 0.1333, 0.1227], ["H", "1a", 0.5052, 0.687, 0.8869], ["H", "1a", 0.5338, 0.0889, 0.5162], ["H", "1a", 0.5489, 0.9768, 0.9123], ["H", "1a", 0.5467, 0.3474, 0.3524], ["H", "1a", 0.5414, 0.8868, 0.4729], ["H", "1a", 0.5944, 0.268, 0.1099], ["H", "1a", 0.7766, 0.9064, 0.4597], ["H", "1a", 0.7519, 0.4621, 0.8295], ["H", "1a", 0.7338, 0.5737, 0.4449], ["H", "1a", 0.7692, 0.9775, 0.2098], ["H", "1a", 0.7828, 0.869, 0.0646], ["H", "1a", 0.8392, 0.185, 0.7023], ["H", "1a", 0.8421, 0.6075, 0.9677], ["H", "1a", 0.8899, 0.4646, 0.5579], ["H", "1a", 0.8899, 0.6124, 0.1994], ["H", "1a", 0.9742, 0.9021, 0.8266], ["H", "1a", 1.0146, 0.3394, 0.7385], ["H", "1a", 0.9963, 0.9019, 0.5921], ["H", "1a", 0.9943, 0.5658, 0.3905], ["O", "1a", 0.0353, 0.0249, 0.2745], ["O", "1a", 0.4794, 0.9015, 0.9781], ["O", "1a", 0.5921, 0.8826, 0.6669], ["O", "1a", 0.9697, 0.3281, 0.3799], ["N", "1a", 0.634, 0.173, 0.9097]], "relaxed_in": "r²SCAN+rVV10", "starting_structure": "a measured one from the Crystallography Open Database"}, "ground_state": {"method": "r²SCAN+rVV10", "program": "dft", "energy_above_hull_meV_per_atom": 189, "magnetic_order": "none"}, "notes_on_the_results": {"notes": ["Every transition is moved up by 0.90 eV, which makes the least direct gap 4.54 eV, as in HSE06. The band gap in HSE06 is 4.52 eV, and without phonons nothing is absorbed between the two.", "The transition across r²SCAN+rVV10's least direct gap, at the zone-boundary point k = (0, 0.5, 0), is weak: its Kane energy 2|p|²/m is 0.17 eV, as a mean over polarisations. The first transition at that point whose mean Kane energy is 1 eV or more lies 0.93 eV higher.", "The polarisations' onsets lie close together: their spread, from where one reaches 1 per μm to where all do, is 0.08 eV.", "Up to 12 eV, the mean ε₂, smoothed by 0.1 eV, has peaks of 2.4 at 5.4 eV, 5.5 at 6.1 eV and 0.68 at 7.1 eV.", "The remaining notes are on the crystal's structure and ground state.", "Its volume ends 5% smaller than in the measured structure from which it began. The calculation leaves out thermal and zero-point expansion."]}, "run_times": {"this_property": ["HSE06 single point with band energies (62 atoms, 12 k-points, bands at 6 k-points): 38 s on 16 vCPUs (AMD EPYC).", "r²SCAN+rVV10 single point with independent-particle optics (62 atoms, 32 k-points, 16-point k-mesh for the optics, 218 bands, k·p interpolation between the k-points): 46 s on 16 vCPUs (AMD EPYC).", "r²SCAN+rVV10 single point with independent-particle optics (62 atoms, 32 k-points, 1 k-point for the optics, 89 empty bands): 35 s on 16 vCPUs (AMD EPYC).", "Together these used 32 vCPU-minutes."]}}